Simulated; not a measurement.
{"formula": "Y5Mg8Cu5", "space_group": "Pmma", "property": "vacancy", "of": {"defect": "Mg vacancy", "site": ["Mg", "2f", 0.25, 0.5, 0.5407], "ends_as": "Cu on Mg's site beside a vacancy of Cu", "charge": 0}, "method": {"name": "r²SCAN supercell, relaxed in a fixed cell", "program": "dft", "known_error": "In 25 pure metals the vacancy's energy was 0.3 eV from the measured one on average and up to 1.1 eV off; no alloy or metallic compound was checked, and of magnetic compounds only two oxides, whose O vacancies were 0.3 and 0.9 eV too high."}, "notes": ["It is in a supercell of 108 atoms that repeats every 8.4 Å.", "In the compound the chemical potential of Mg is at most its element's, and wherever it is lower, the vacancy costs less by as much.", "An element's sites are numbered in the order in which the structure lists them."], "values": {"formation_energy_with_its_atom_put_in_its_element_eV": 1.03, "the_same_with_no_atom_moved_eV": 1.69, "element_as": "hcp Mg (space group P6_3/mmc)", "change_of_net_moment_muB": 0.0}, "structure": {"cell": {"a": 26.459, "b": 3.957, "c": 7.421}, "sites": [["Y", "2e", 0.25, 0, 0.1988], ["Y", "4i", 0.106, 0, 0.0747], ["Y", "4i", 0.1496, 0, 0.5726], ["Mg", "2b", 0, 0.5, 0], ["Mg", "2f", 0.25, 0.5, 0.5407], ["Mg", "4i", 0.0238, 0, 0.7004], ["Mg", "4j", 0.0606, 0.5, 0.4044], ["Mg", "4j", 0.1905, 0.5, 0.9044], ["Cu", "2e", 0.25, 0, 0.7819], ["Cu", "4j", 0.0888, 0.5, 0.7844], ["Cu", "4j", 0.167, 0.5, 0.2825]], "relaxed_in": "r²SCAN", "starting_structure": "a calculated one from the Materials Project"}, "ground_state": {"method": "r²SCAN", "program": "dft", "energy_above_hull_meV_per_atom": 1, "magnetic_order": "none"}, "notes_on_the_results": {"notes": ["Of the sites that DFT relaxed, the cheapest is Mg2.", "Relaxing moves the nearest atoms: 4 Cu by up to 2.56 Å inwards; 2 Mg by 0.04 Å inwards. One Cu atom moves into the empty site and leaves its own, so the defect is an antisite beside a vacancy of Cu. The distances that shorten by 0.4 Å or more, to under 3.6 Å, are 1 Cu–Y from 5.86 to 2.98 Å, 1 Cu–Y from 4.33 to 3.11 Å, 2 Cu–Y from 5.01 to 3.16 Å, 1 Cu–Cu from 3.96 to 2.59 Å and 2 Cu–Cu from 4.74 to 2.84 Å.", "A learned potential (PET-OMat) gave DFT its first guesses. It also pushed the atoms around this vacancy to look for other minima, and the lowest that it reached in that way led DFT to the form that counts. Such a search can miss a still lower one. Also relaxed: Mg5 from a pushed guess, 0.02 eV higher (its largest move is Cu's 2.84 Å and its shortest new contact is Cu–Cu at 2.59 Å); Mg1, 0.27 eV higher (its largest move is Mg's 0.22 Å); Mg3, 0.30 eV higher (its largest move is Mg's 0.25 Å); Mg4, 0.31 eV higher; Mg2 from its first guess, 0.54 eV higher; Mg5 from its first guess, 0.58 eV higher. Part of that comparison is only on the relaxation's coarser k-points."]}, "run_times": {"this_property": ["The learned potential PET-OMat, relaxations of a supercell with a vacancy (107 atoms, 5 defect positions): 2.0 min on 16 vCPUs (AMD EPYC).", "r²SCAN relaxation in a fixed cell, 8 runs (12 k-points, 4 steps): from 93 s to 8.1 min (both of those: 107 atoms) on 16 vCPUs, summing to 39 min.", "r²SCAN single point, 23 runs: from 30 s (36 atoms, 36 k-points) to 23 min (107 atoms, 12 k-points, spin-polarised) on 16 vCPUs, summing to 3.8 h.", "Together these used 71 vCPU-hours.", "Its runs, timed or not, include those on the perfect crystal, but not any shared ones behind its element's energy."]}}